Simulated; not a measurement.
{"formula": "Ag2O3", "space_group": "Fdd2", "property": "Seebeck coefficient against doping and temperature", "of": {"carriers": "holes"}, "method": {"name": "Boltzmann equation at a constant relaxation time, on r²SCAN's bands with spin–orbit coupling", "program": "The DFT code and BoltzTraP2 26.3.1", "known_error": "In our tests on 18 doped crystals with gaps under 1 eV in r²SCAN, it missed 76 measured coefficients by 24 μV/K in the median, and nine in ten by under 100."}, "notes": ["BoltzTraP2 interpolated the bands from 180 k-points that symmetry leaves distinct, and misses further points near the edges by about 1 meV.", "Each mass is that of one parabolic band with as many holes and the same conductivity or Seebeck coefficient. Those are of the holes alone, and count the undoped crystal's own among them.", "The values without an axis are for grains of all orientations side by side.", "While one sign of carrier conducts, the coefficient depends on how the relaxation time changes with energy, and not on its length. The second set of values has scattering in proportion to the density of states, which in doped crystals missed measurements by more, nearly always falling short, and sometimes had the wrong sign.", "Doping only moves the Fermi level in the static crystal's bands, which is crude at 10²¹ per cm³. Phonon drag and polarons are left out, and whether the crystal can be so doped or so heated isn't calculated.", "The remaining notes are on the crystal's structure and ground state.", "In our tests on oxides and fluorides of Cu or Ag that is beyond divalent, the gap in r²SCAN was typically 45 to 65% narrower than HSE06's, which may itself be too wide."], "caution": "Some of these results are doubtful; see the notes after them.", "structure": {"cell": {"a": 10.495, "b": 12.902, "c": 3.695}, "sites": [["Ag", "16b", 0.1175, 0.2035, 0], ["O", "8a", 0, 0, 0.0864], ["O", "16b", 0.0173, 0.3323, 0.1199]], "relaxed_in": "r²SCAN", "starting_structure": "a measured one from the Crystallography Open Database"}, "values": {"net_doping_per_cm3": [1e+18, 1e+19, 1e+20, 1e+21], "seebeck_coefficient_microvolt_per_K": {"300 K": [732, 534, 338, 160], "600 K": [-166, 582, 431, 238], "900 K": [-350, -276, 332, 274]}, "seebeck_coefficient_with_scattering_by_density_of_states_microvolt_per_K": {"300 K": [652, 454, 259, 82], "600 K": [-574, 329, 362, 174], "900 K": [-420, -426, -56, 222]}, "seebeck_coefficient_by_axis_microvolt_per_K": {"a": {"300 K": [719, 521, 325, 144], "600 K": [-207, 559, 412, 218], "900 K": [-374, -312, 295, 258]}, "b": {"300 K": [748, 550, 354, 177], "600 K": [23, 611, 443, 248], "900 K": [-267, -159, 387, 277]}, "c": {"300 K": [736, 538, 342, 164], "600 K": [-253, 580, 442, 250], "900 K": [-373, -310, 316, 286]}}, "conductivity_over_relaxation_time_1e18_per_ohm_m_s": {"300 K": [0.0069, 0.069, 0.68, 5.9], "600 K": [0.015, 0.043, 0.41, 3.8], "900 K": [0.33, 0.27, 0.35, 2.9]}, "conductivity_over_relaxation_time_by_axis_1e18_per_ohm_m_s": {"a": {"300 K": [0.0087, 0.087, 0.85, 7.0], "600 K": [0.017, 0.047, 0.45, 4.0], "900 K": [0.39, 0.31, 0.35, 2.8]}, "b": {"300 K": [0.0061, 0.061, 0.6, 5.5], "600 K": [0.011, 0.042, 0.41, 3.9], "900 K": [0.22, 0.19, 0.34, 2.9]}, "c": {"300 K": [0.0061, 0.061, 0.6, 5.2], "600 K": [0.017, 0.04, 0.38, 3.6], "900 K": [0.39, 0.31, 0.35, 2.8]}}, "undoped_seebeck_coefficient_microvolt_per_K": {"600 K": -479, "900 K": -356}, "undoped_seebeck_coefficient_with_scattering_by_density_of_states_microvolt_per_K": {"600 K": -610, "900 K": -418}, "undoped_seebeck_coefficient_by_axis_microvolt_per_K": {"a": {"600 K": -499, "900 K": -379}, "b": {"600 K": -366, "900 K": -278}, "c": {"600 K": -524, "900 K": -378}}, "undoped_conductivity_over_relaxation_time_1e18_per_ohm_m_s": {"600 K": 0.021, "900 K": 0.34}, "undoped_conductivity_over_relaxation_time_by_axis_1e18_per_ohm_m_s": {"a": {"600 K": 0.025, "900 K": 0.4}, "b": {"600 K": 0.014, "900 K": 0.23}, "c": {"600 K": 0.024, "900 K": 0.4}}, "undoped_carriers_of_each_sign_per_cm3": {"600 K": 7.2e+17, "900 K": 1.4e+19}, "fermi_level_below_the_valence_band_top_eV": {"300 K": [-0.16, -0.1, -0.03, 0.04], "600 K": [-0.37, -0.27, -0.15, -0.02], "900 K": [-0.43, -0.4, -0.28, -0.09]}, "conductivity_mass_in_electron_masses": {"300 K": [4.1, 4.1, 4.1, 4.8], "600 K": [6.8, 6.8, 6.8, 7.4], "900 K": [9.4, 9.4, 9.4, 9.9]}, "seebeck_mass_in_electron_masses": {"300 K": [6.4, 6.4, 6.4, 6.7], "600 K": [6.7, 6.7, 6.7, 6.6], "900 K": [6.1, 6.1, 6.1, 6.0]}, "highest_power_factor_over_relaxation_time_1e10_W_per_m_K2_s": {"300 K": 15, "600 K": 22, "900 K": 21}, "doping_at_that_power_factor_per_cm3": {"300 K": 1e+21, "600 K": 1e+21, "900 K": 1e+21}, "seebeck_coefficient_at_that_power_factor_microvolt_per_K": {"300 K": 160, "600 K": 238, "900 K": 274}, "gap_of_these_bands_eV": 0.7}, "ground_state": {"method": "r²SCAN", "program": "dft", "energy_above_hull_meV_per_atom": 86, "magnetic_order": "none"}, "notes_on_the_results": {"notes": ["The undoped crystal's own electrons and holes change the coefficient by 10 μV/K or more up to 10¹⁹ per cm³ at 600 K and up to 10²⁰ at 900 K, and the second set's often at heavier doping and lower temperature too. Those values, of which some even have their sign reversed, hang on the gap, and on giving electrons and holes the same relaxation time. r²SCAN usually makes a gap too narrow. HSE06 gives these bands a gap of 1.71 eV.", "The bands have a gap of 0.70 eV, against a gap of 0.71 eV without spin–orbit coupling.", "Within 0.3 eV of their top, the valence bands have maxima at a point near k = (0.01, 0.01, 0.36) (2 valleys), at a point near k = (0.39, 0, 0) (2 valleys, with one spin, 0.02 eV lower), at a point near k = (0.41, 0, 0) (2 valleys, with one spin, 0.07 eV lower), at a point near k = (0.48, 0, 0.07) (4 valleys, with one spin, 0.15 eV lower) and further off at other points. Here k is in the reciprocal axes of the conventional cell. Valleys with a barrier of under 15 meV between them count as one. Where the coupling parts the spins, a valley that is named for a point may lie beside it.", "The undoped values hang on the gap, and the coefficient above all on the assumption that electrons and holes have the same relaxation time. At 300 K the gap is too wide for the sums to give them.", "The highest power factor is sought among the dopings of 10¹⁷ to 10²¹ per cm³ that give the coefficient the carriers' own sign, and leave the Fermi level within 0.5 eV of the gap. At 300, 600 and 900 K it is still rising at one of those limits."]}, "run_times": {"this_property": ["r²SCAN+SOC single point with band energies, 2 runs (10 atoms, 192 k-points): 17 s (bands at 72 k-points) and 35 s (bands at 148 k-points) on 16 vCPUs (AMD EPYC).", "BoltzTraP2, band interpolation and Boltzmann transport (10 atoms, 20 bands, 180 irreducible k-points): 11 s on 4 vCPUs (AMD EPYC).", "BoltzTraP2, band interpolation and search for valleys (10 atoms, 20 bands, 180 irreducible k-points): 5 s on 4 vCPUs (AMD EPYC).", "Together these used 15 vCPU-minutes."]}}